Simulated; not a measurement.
{"formula": "Rb3PbCl5", "space_group": "Pnma", "property": "spin–orbit splittings at the band edges", "method": {"name": "r²SCAN with spin–orbit coupling", "program": "dft", "known_error": "In our tests on 11 semiconductors with no atom heavier than tellurium, r²SCAN's split-off energies were typically 5% under the measured ones (in Carrier and Wei, arXiv:cond-mat/0403409), while its gaps are usually too narrow, and its spin splittings have had only one test against measurement (Sakano et al., arXiv:1205.3005)."}, "notes": ["The bands, and so the gap, were made self-consistent with spin–orbit coupling, with no atom moved.", "The crystal has an inversion, which with time reversal keeps every level twofold, so no band's spins are split.", "The ground state's gap with the coupling is from another run, whose band edges were sought in another way.", "Coordinates of k are in the reciprocal axes of the conventional cell.", "The remaining notes are on the crystal's structure and ground state.", "Without spin–orbit coupling, the gap in r²SCAN+rVV10 of a halide of Tl or Pb is typically about 10% too narrow.", "With spin–orbit coupling a gap in r²SCAN+rVV10 is usually too narrow, so it needn't be nearer the real one than the gap without."], "caution": "The crystal's structure or ground state is in some doubt; see the notes after the results.", "structure": {"cell": {"a": 8.517, "b": 15.721, "c": 8.269}, "sites": [["Rb", "4c", 0.0817, 0.25, 0.1392], ["Rb", "8d", 0.2397, 0.0466, 0.4695], ["Pb", "4c", 0.425, 0.25, 0.8552], ["Cl", "4c", 0.2256, 0.25, 0.521], ["Cl", "8d", 0.0549, 0.1152, 0.8228], ["Cl", "8d", 0.1089, 0.6238, 0.6301]], "relaxed_in": "r²SCAN+rVV10", "starting_structure": "a measured one from the Crystallography Open Database"}, "values": {"r²SCAN_gap_without_the_coupling_eV": 4.85, "r²SCAN_gap_with_the_coupling_eV": 4.08, "valence_top_at": "near k = (0.01, 0, 0.26)", "conduction_bottom_at": "near k = (0, 0, 0.33)", "valence_spin_splitting_meV": 0, "valence_spin_splitting_coefficient_α_eV_Å": 0, "conduction_spin_splitting_meV": 0, "conduction_spin_splitting_coefficient_α_eV_Å": 0}, "ground_state": {"method": "r²SCAN+rVV10", "program": "dft", "energy_above_hull_meV_per_atom": 0, "magnetic_order": "none"}, "notes_on_the_results": {"notes": ["Without the coupling, neither edge is a threefold level that lies clear of the other bands, so no split-off energy is given.", "The remaining notes are on the crystal's structure and ground state.", "The ground state's band edges weren't searched for again with spin–orbit coupling, so its gap with that may be too wide."]}, "run_times": {"this_property": ["r²SCAN single point (36 atoms, 8 k-points): 29 s on 4 vCPUs (AMD EPYC).", "r²SCAN single point (36 atoms, 48 k-points): 18 s on 16 vCPUs (AMD EPYC).", "r²SCAN single point with band energies, 4 runs (36 atoms, 8 k-points): from 14 s (bands at 7 k-points) to 29 s (bands at 29 k-points) on 16 vCPUs (AMD EPYC), summing to 79 s.", "r²SCAN+SOC single point with band energies (36 atoms, 8 k-points, with a search for the band edges over many further k-points): 35 s on 16 vCPUs (AMD EPYC).", "Together these used 37 vCPU-minutes."]}}